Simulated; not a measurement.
{"title": "NH₂* + H* → NH₃(g), at two neighbouring top atoms (In–NH₂ and Ga–H) on otherwise H-covered GaN(0001)", "sort": "recombinative desorption", "process": "epitaxy on GaN from the vapour, or its doping, pretreatment or contamination", "equation": "NH₂* + H* → NH₃(g)", "surface": "H-covered GaN(0001): the face that ends in Ga. Three top atoms in four bear H, except at the reacting site. The site is two neighbouring top atoms (In and Ga), of which the first bears NH₂ and the second H. In the equation, * marks a group on the surface.", "series": [{"series": "recombinative desorption, as the site's atoms change (reaction: NH₂* + H* → NH₃(g); crystal: GaN; face: (0001); cover of the other sites: H; site: two neighbouring top atoms)", "what_changes": "the site's atoms", "here": "at two neighbouring top atoms (In–NH₂ and Ga–H), with one top atom in four uncovered"}, {"series": "recombinative desorption, as the reaction changes (crystal: GaN; face: (0001); cover of the other sites: H; site: two neighbouring top atoms; site's atoms: In and Ga)", "what_changes": "the reaction", "here": "NH₂* + H* → NH₃(g), at two neighbouring top atoms (In–NH₂ and Ga–H), with one top atom in four uncovered"}], "method": {"slab": "The slab has 8 atomic layers, and was built at the bulk's r²SCAN+rVV10 lattice constants. Its lowest two layers are held, as is the underside's ending of H on three dangling bonds in four and BF₃ on the fourth. The top's reconstruction and cover were chosen, and weren't tested against others. For this record DFT relaxed all but the 45 held atoms of the slab's 128 (Ga₄₇InB₃N₄₉H₁₉F₉), in a periodic cell of 11.01 by 11.01 Å at 120° (1.05 nm²) that is 25 Å high.", "dft": "Plane-wave PAW DFT in our DFT code, with a cutoff of 570 eV (around which the plane waves fade out), a 2×2 mesh of k-points shifted from Γ by 0.5 and 0.5 of a step, Gaussian smearing of 0.02 eV and a dipole correction. Each gas is one molecule in a box, at the same cutoff. Structures were converged on r²SCAN+rVV10's own forces, to 0.03 eV/Å unless a doubt says otherwise, by our optimiser, in which a learned potential only chooses the next point. Each energy is then a single point with a search for lower electronic states, magnetic ones included. The values in HSE06-D3(BJ), rev-vdW-DF2 and RPBE are such single points on r²SCAN+rVV10's structures, and not those methods' own minima or saddles. RPBE has no dispersion term, so can put a state that dispersion binds, as it does a large adsorbed molecule, far too high.", "search": "Paths were searched with the potential PET-MAD (PET-MAD-S 1.6, learned from r²SCAN without spin), with D3(BJ) added. From 1 choice of reacting atoms it relaxed 95 poses with the bonds half made, tried to climb from 1 of them to saddles, and drove the bonds from 10 other starts, and found 7 paths, repeats included. One of the lowest paths was then tried in DFT. Each saddle has a negative curvature in DFT, and was followed down on both sides. A lower path, or another reaction altogether, may exist.", "zero_point_terms": "They are harmonic, from the vibrations of 12 atoms at and around the reacting bonds, with all the others held. Each is for r²SCAN+rVV10's own states, and needn't suit a method whose value is between others."}, "known_errors": ["This sort of step missed our check against measurements. Against 6 measured barriers to the desorption of H₂ from Si, Ge and diamond, and of HCl and HBr from Ge, with zero-point terms added and the lowest of our mechanisms for each, r²SCAN+rVV10 was off by 0.33 eV on average (15% of their mean size), and too high in 4. On the same structures the error was 0.34 eV (15%) in HSE06-D3(BJ), 0.43 eV (19%) in rev-vdW-DF2, 0.49 eV (21%) in RPBE. Of 8 differences over 0.3 eV between those cases, r²SCAN+rVV10 had the right sign in 8, and was off by 0.63 eV (39%) on average. Most of the references rest on desorption peaks with an assumed prefactor, and are uncertain by about 15%. The largest misses, on diamond, are each for one mechanism. ", "In 94 random steps of this kind, a second search with two to four times the tries found a path more than 0.1 eV lower, or one with no barrier, in 6, where barriers averaged 1.0 eV. Six slower ones hadn't ended, and neither search can find a mechanism that wasn't among its routes.", "On our structures, mostly of non-metals, VASP's single points repeated 133 of r²SCAN+rVV10's barriers to 0.008 eV on average (1% of their mean size), and 159 reaction energies to 0.012 eV (1%). A finer k-mesh moved such values by under 0.01 eV on average (under 1%), and by 0.17 eV at most.", "Energies are electronic ones, extrapolated to no smearing, with no zero-point, thermal or entropy terms and no spin–orbit coupling. They hold for this slab and coverage, and the slab's size wasn't varied for this case."], "doubts": ["Some of these results are doubtful; see the notes after them."], "reacting_bonds": {"site_and_mechanism": "the two groups join and leave", "bonds_to_form": ["N126–H125"], "bonds_to_break": ["Ga3–H125"], "bonds_free_to_break_or_stay": ["In6–N126"]}, "outcome": "One saddle was found on the path. The path's largest rise is from the surface before the step to the products apart.", "values": [{"quantity": "barrier", "definition": "The energy of the saddle less that of the surface before the step.", "eV": {"r²SCAN+rVV10": 2.04, "HSE06-D3(BJ)": 2.11, "rev-vdW-DF2": 1.83, "RPBE": 1.84}, "agreement": "The slab's 3 methods with dispersion span 0.28 eV, or 14% of r²SCAN+rVV10's value.", "zero_point_term_to_add_eV": {"r²SCAN+rVV10": -0.11}}, {"quantity": "reverse barrier", "definition": "The energy of the saddle less that of the path's end.", "eV": {"r²SCAN+rVV10": 1.76, "HSE06-D3(BJ)": 1.87, "rev-vdW-DF2": 1.74, "RPBE": 1.8}, "agreement": "The slab's 3 methods with dispersion span 0.13 eV, or 7% of r²SCAN+rVV10's value.", "zero_point_term_to_add_eV": {"r²SCAN+rVV10": -0.21}}, {"quantity": "largest rise", "definition": "Each method's own largest rise from one state to a later one, between the reactants and the products, among the states that it calculated. In r²SCAN+rVV10 it's from the surface before the step to the products apart.", "eV": {"r²SCAN+rVV10": 2.18, "HSE06-D3(BJ)": 2.15, "rev-vdW-DF2": 1.83, "RPBE": 1.84}, "agreement": "The slab's 3 methods with dispersion span 0.35 eV, or 16% of r²SCAN+rVV10's value.", "zero_point_term_to_add_eV": {"r²SCAN+rVV10": -0.03}}, {"quantity": "reaction energy", "definition": "The energy of the products apart less that of the surface before the step. It's negative where the step releases energy. The surface after is the lowest of 2 relaxed forms.", "eV": {"r²SCAN+rVV10": 2.18, "HSE06-D3(BJ)": 2.15, "rev-vdW-DF2": 1.75, "RPBE": 1.14}, "agreement": "The slab's 3 methods with dispersion agree on the sign, and span 0.43 eV, or 20% of r²SCAN+rVV10's value. RPBE, without dispersion, has the same sign as r²SCAN+rVV10.", "zero_point_term_to_add_eV": {"r²SCAN+rVV10": -0.03}}, {"quantity": "reaction energy before anything leaves", "definition": "The energy of the path's end less that of the surface before the step.", "eV": {"r²SCAN+rVV10": 0.28, "HSE06-D3(BJ)": 0.25, "rev-vdW-DF2": 0.1, "RPBE": 0.04}, "agreement": "The slab's 3 methods with dispersion agree on the sign, and span 0.18 eV, or 64% of r²SCAN+rVV10's value. RPBE, without dispersion, has the same sign as r²SCAN+rVV10.", "zero_point_term_to_add_eV": {"r²SCAN+rVV10": 0.11}}, {"quantity": "desorption energy of what leaves", "definition": "The energy of the products apart less that of the path's end. It includes the surface's relaxation afterwards, and no barrier to it was searched for.", "eV": {"r²SCAN+rVV10": 1.9, "HSE06-D3(BJ)": 1.91, "rev-vdW-DF2": 1.66, "RPBE": 1.1}, "agreement": "The slab's 3 methods with dispersion agree on the sign, and span 0.25 eV, or 13% of r²SCAN+rVV10's value. RPBE, without dispersion, has the same sign as r²SCAN+rVV10.", "zero_point_term_to_add_eV": {"r²SCAN+rVV10": -0.14}}], "rate_constants": {"about": "log₁₀ of rates in s⁻¹ over one saddle at one site, by harmonic transition-state theory. Each takes its method's energies, and r²SCAN+rVV10's quantum vibrations of the atoms that the zero-point terms cover, with those under 50 cm⁻¹ raised to that. The spread is that of the methods with dispersion. It isn't the whole error, since tunnelling, other paths, anharmonic motion and the other atoms' entropy are left out. None is given where a barrier is too low for the theory, or from a molecule that the method binds by under 3kT. They haven't been checked against measurements, and aren't rates of growth or etching.", "tables": [{"of": "From the surface before the step over the saddle. The products lie above this saddle, so the whole step can be far slower.", "rates": [{"celsius": 700, "log10_per_second": {"r²SCAN+rVV10": 3.8, "HSE06-D3(BJ)": 3.4, "rev-vdW-DF2": 4.8, "RPBE": 4.8}, "spread_in_decades": 1.4}, {"celsius": 900, "log10_per_second": {"r²SCAN+rVV10": 5.5, "HSE06-D3(BJ)": 5.2, "rev-vdW-DF2": 6.4, "RPBE": 6.4}, "spread_in_decades": 1.2}, {"celsius": 1100, "log10_per_second": {"r²SCAN+rVV10": 6.8, "HSE06-D3(BJ)": 6.5, "rev-vdW-DF2": 7.6, "RPBE": 7.5}, "spread_in_decades": 1.1}]}, {"of": "Backwards from the path's end over the saddle. The molecule can desorb instead, so this doesn't rank gases by how readily they react.", "rates": [{"celsius": 700, "log10_per_second": {"r²SCAN+rVV10": 4.7, "HSE06-D3(BJ)": 4.2, "rev-vdW-DF2": 4.9, "RPBE": 4.5}, "spread_in_decades": 0.7}, {"celsius": 900, "log10_per_second": {"r²SCAN+rVV10": 6.2, "HSE06-D3(BJ)": 5.7, "rev-vdW-DF2": 6.3, "RPBE": 6.0}, "spread_in_decades": 0.6}, {"celsius": 1100, "log10_per_second": {"r²SCAN+rVV10": 7.2, "HSE06-D3(BJ)": 6.8, "rev-vdW-DF2": 7.3, "RPBE": 7.0}, "spread_in_decades": 0.5}]}]}, "states": {"about": "All of these are r²SCAN+rVV10's, unless a key names another method. An atom's number is its place in the cell, and a bonded neighbour is any atom within about 1.3 times the sum of the covalent radii, which at a saddle can be a mere contact. Energies count from the surface before the step, with any arriving gas far away. An imaginary wavenumber is from DFT's curvature along a direction that the optimiser's model gave, so its size is a lower limit. Stiff vibrations are the harmonic ones above 1300 cm⁻¹, of the atoms around the reacting bonds alone. A slab's gap and edges are those of the whole thin slab at its k-points, surface states and underside included, so they aren't the material's own. Those points omit Γ, so they can overstate even the slab's gap, and serve only to compare states. Where a molecule has no bound empty level, its LUMO is a state of its box. The dipole is the whole cell's, and is positive where its positive end is on top.", "in_order": [{"state": "the surface before the step", "is": "a minimum", "energy_eV": 0.0, "lengths_Å": {"N126–H125": 2.83, "Ga3–H125": 1.56, "In6–N126": 2.28}, "stiff_vibrations_per_cm": [1533, 1936, 3444, 3541], "bonded_neighbours_Å": {"Ga3": "H125 1.56, N15 1.95, N17 1.95, N13 1.97", "In6": "N16 2.11, N17 2.12, N20 2.16, N126 2.28", "H125": "Ga3 1.56", "N126": "H128 1.02, H127 1.02, Ga1 2.03, In6 2.28"}, "bader_charges_e": {"Ga3": 1.5, "In6": 1.61, "H125": -0.41, "N126": -1.28}, "gap_eV": {"r²SCAN+rVV10": 2.99, "HSE06-D3(BJ)": 3.85}, "band_edges_from_the_vacuum_eV": {"r²SCAN+rVV10": {"highest_filled": -6.43, "lowest_empty": -3.44}, "HSE06-D3(BJ)": {"highest_filled": -6.94, "lowest_empty": -3.09}}, "dipole_e_Å": 1.04}, {"state": "the path's start", "is": "a minimum", "energy_eV": 0.0, "lengths_Å": {"N126–H125": 2.83, "Ga3–H125": 1.56, "In6–N126": 2.28}}, {"state": "the saddle", "is": "a saddle", "energy_eV": 2.04, "lengths_Å": {"N126–H125": 1.5, "Ga3–H125": 1.84, "In6–N126": 3.48}, "angles_deg": {"Ga3–H125–N126": 139, "In6–N126–H125": 58}, "imaginary_wavenumber_per_cm": 1358, "stiff_vibrations_per_cm": [1551, 3462, 3555], "bonded_neighbours_Å": {"Ga3": "H125 1.84, N17 2.01, N13 2.03, N15 2.04", "In6": "N17 2.07, N16 2.08, N20 2.11", "H125": "Ga3 1.84", "N126": "H128 1.02, H127 1.02, Ga1 1.93"}, "bader_charges_e": {"Ga3": 1.08, "In6": 1.5, "H125": 0.03, "N126": -1.22}, "gap_eV": {"r²SCAN+rVV10": 0.9, "HSE06-D3(BJ)": 1.47}, "dipole_e_Å": 1.01}, {"state": "the path's end", "is": "a minimum", "energy_eV": 0.28, "lengths_Å": {"N126–H125": 1.02, "Ga3–H125": 4.03, "In6–N126": 3.56}, "stiff_vibrations_per_cm": [1620, 1627, 3340, 3440, 3493], "bonded_neighbours_Å": {"Ga3": "N17 1.84, N13 1.88, N15 1.90", "In6": "N20 2.33, N16 2.34, N17 2.35", "H125": "N126 1.02", "N126": "H125 1.02, H128 1.02, H127 1.02, Ga1 2.04"}, "bader_charges_e": {"Ga3": 1.57, "In6": 0.63, "H125": 0.43, "N126": -1.19}, "gap_eV": {"r²SCAN+rVV10": 1.63, "HSE06-D3(BJ)": 2.19}, "dipole_e_Å": 1.1}, {"state": "the surface after the step", "is": "a minimum", "bonded_neighbours_Å": {"Ga3": "N17 1.84, N13 1.89, N15 1.90", "In6": "N16 2.35, N17 2.37, N20 2.38"}, "bader_charges_e": {"Ga3": 1.58, "In6": 0.67}, "gap_eV": {"r²SCAN+rVV10": 1.52, "HSE06-D3(BJ)": 2.05}, "band_edges_from_the_vacuum_eV": {"r²SCAN+rVV10": {"highest_filled": -5.41, "lowest_empty": -3.89}, "HSE06-D3(BJ)": {"highest_filled": -5.58, "lowest_empty": -3.53}}, "dipole_e_Å": 0.67}, {"state": "the leaving gas", "is": "a molecule of NH₃", "lengths_Å": {"N126–H125": 1.01}, "stiff_vibrations_per_cm": [1669, 1670, 3472, 3592, 3592], "bonded_neighbours_Å": {"H125": "N126 1.01", "N126": "H128 1.01, H127 1.01, H125 1.01"}, "bader_charges_e": {"H125": 0.35, "N126": -1.05}, "homo_lumo_gap_eV": {"r²SCAN+rVV10": 6.23, "HSE06-D3(BJ)": 6.76}}]}, "structures": {"about": "Positions in Å of the reacting groups and the atoms that hold them, with the vacuum along +z. The slab is periodic in its plane, so two bonded atoms may be printed a cell apart. The minima and saddles are r²SCAN+rVV10's.", "the path's start": "Ga1 3.67 0.07 16.36; Ga3 0.84 1.57 16.49; In6 3.65 3.01 16.59; N13 1.82 0.02 15.77; N15 -0.96 1.56 15.73; N16 4.73 1.49 15.61; N17 1.71 3.16 15.77; N20 4.61 4.79 15.85; H125 0.74 1.59 18.04; N126 3.55 1.23 18.02; H127 4.40 1.19 18.59; H128 2.75 1.12 18.64", "the saddle": "Ga1 3.65 -0.09 16.40; Ga3 0.99 1.57 16.64; In6 3.59 3.13 16.38; N13 1.84 -0.03 15.72; N15 -0.88 1.56 15.83; N16 4.66 1.45 15.77; N17 1.64 3.22 15.69; N20 4.65 4.85 15.79; H125 2.13 1.14 18.01; N126 3.29 0.22 18.27; H127 4.04 0.63 18.83; H128 2.94 -0.58 18.78", "the path's end": "Ga1 3.71 -0.02 16.31; Ga3 0.94 1.61 16.05; In6 3.65 3.16 17.13; N13 1.84 -0.02 15.77; N15 -0.94 1.56 15.77; N16 4.64 1.53 15.78; N17 1.75 3.23 15.74; N20 4.64 4.79 15.79; H125 2.93 -0.68 18.71; N126 3.74 -0.18 18.35; H127 3.77 0.76 18.76; H128 4.58 -0.69 18.63"}, "notes_on_the_results": {"doubts": ["As relaxed, the surface differs from the surface as it was built and described: it has gained 1 Ga–N bond."]}, "run_times": ["relaxations with the learned potential PET-MAD and D3(BJ) (128 atoms): 111 s on 8 vCPUs (Intel Xeon).", "search for the step's paths with the learned potential PET-MAD and D3(BJ) (128 atoms): 3,086 s on 16 vCPUs (AMD EPYC).", "r²SCAN+rVV10 relaxation in our DFT code, with the learned potential PET-MAD choosing the steps, 3 runs (124 to 128 atoms): 130 to 381 s each on 16 vCPUs (AMD EPYC).", "r²SCAN+rVV10 single point in our DFT code, with a search for lower electronic states, 7 runs (124 to 128 atoms): 173 to 713 s each on 16 vCPUs (AMD EPYC).", "r²SCAN+rVV10 search for saddles and their ends in our DFT code, with the learned potential PET-MAD choosing the steps (128 atoms): 2,978 s on 16 vCPUs (Intel Xeon).", "r²SCAN+rVV10 relaxation of a molecule in our DFT code, with the learned potential PET-MAD choosing the steps (4 atoms): 25 s on 8 vCPUs (AMD EPYC).", "r²SCAN+rVV10 single point of a molecule in our DFT code, with a search for lower electronic states (4 atoms): 24 s on 8 vCPUs (AMD EPYC).", "rev-vdW-DF2 single point of a molecule in our DFT code, with a search for lower electronic states (4 atoms): 16 s on 8 vCPUs (AMD EPYC).", "RPBE single point of a molecule in our DFT code, with a search for lower electronic states (4 atoms): 9 s on 8 vCPUs (AMD EPYC).", "HSE06-D3(BJ) single point of a molecule in our DFT code, with a search for lower electronic states (4 atoms): 17 s on 8 vCPUs (AMD EPYC).", "rev-vdW-DF2 single point in our DFT code, with a search for lower electronic states (128 atoms): 146 s on 16 vCPUs (AMD EPYC).", "RPBE single point in our DFT code, with a search for lower electronic states (128 atoms): 129 s on 16 vCPUs (AMD EPYC).", "HSE06-D3(BJ) single point in our DFT code, with a search for lower electronic states (128 atoms): 23 s on one H200.", "rev-vdW-DF2 single points on 3 structures in our DFT code, with a search for lower electronic states (128 atoms): 505 s on 16 vCPUs (AMD EPYC).", "RPBE single points on 3 structures in our DFT code, with a search for lower electronic states (128 atoms): 502 s on 16 vCPUs (AMD EPYC).", "HSE06-D3(BJ) single points on 3 structures in our DFT code, with a search for lower electronic states (128 atoms): 65 s on one H200.", "r²SCAN+rVV10 force constants by finite differences in our DFT code, 4 runs (124 to 128 atoms): 945 to 1,773 s each on 16 vCPUs (AMD EPYC).", "r²SCAN+rVV10 force constants by finite differences in our DFT code (4 atoms): 63 s on 8 vCPUs (AMD EPYC)."]}